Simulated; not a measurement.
{"formula": "Ba2Mg(BO3)2", "space_group": "R-3m", "property": "spin–orbit splittings at the band edges", "method": {"name": "r²SCAN with spin–orbit coupling", "program": "dft", "known_error": "In our tests on 11 semiconductors with no atom heavier than tellurium, r²SCAN's split-off energies were typically 5% under the measured ones (in Carrier and Wei, arXiv:cond-mat/0403409), while its gaps are usually too narrow, and its spin splittings have had only one test against measurement (Sakano et al., arXiv:1205.3005)."}, "notes": ["The bands, and so the gap, were made self-consistent with spin–orbit coupling, with no atom moved.", "The crystal has an inversion, which with time reversal keeps every level twofold, so no band's spins are split.", "Coordinates of k are in the reciprocal axes of the conventional cell.", "The remaining notes are on the crystal's structure and ground state.", "The gap in r²SCAN is typically 20 to 30% too narrow, by our tests."], "values": {"r²SCAN_gap_without_the_coupling_eV": 5.6, "r²SCAN_gap_with_the_coupling_eV": 5.6, "valence_top_at": "Γ", "conduction_bottom_at": "near k = (0.15, 0, 0.03)", "valence_spin_splitting_meV": 0, "valence_spin_splitting_coefficient_α_eV_Å": 0, "conduction_spin_splitting_meV": 0, "conduction_spin_splitting_coefficient_α_eV_Å": 0}, "structure": {"cell": {"a": 5.352, "c": 16.565}, "sites": [["Ba", "6c", 0, 0, 0.2238], ["Mg", "3a", 0, 0, 0], ["B", "6c", 0, 0, 0.4101], ["O", "18h", 0.1495, 0.8505, 0.5908]], "relaxed_in": "r²SCAN", "starting_structure": "a measured one from the Crystallography Open Database"}, "ground_state": {"method": "r²SCAN", "program": "dft", "energy_above_hull_meV_per_atom": 0, "magnetic_order": "none"}, "notes_on_the_results": {"notes": ["Without the coupling, neither edge is a threefold level that lies clear of the other bands, so no split-off energy is given."]}, "run_times": {"this_property": ["r²SCAN+SOC single point with band energies (11 atoms, 108 k-points, with a search for the band edges): 38 s on 16 vCPUs (AMD EPYC)."]}}